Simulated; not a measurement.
{"formula": "MgTiO3", "space_group": "R-3", "property": "refractive index and optical absorption", "method": {"name": "r²SCAN by independent particles, moved to HSE06's gap, without excitons, local fields, phonons or spin–orbit coupling", "program": "dft", "known_error": "In our tests on 54 crystals with direct gaps over 1.2 eV, it missed the refractive index measured below the gap by 3% on average, while Abbe numbers were about a quarter too high, and absorption near the edge was often only half the measured."}, "notes": ["The onsets share the error of HSE06's gap. In our tests on 35 oxides of early transition metals to which it gave over 4 eV, HSE06's gap was always wider than the measured one, mostly an edge of absorption, by 1.0 eV on average.", "Coordinates of k are in the reciprocal axes of the conventional cell.", "The remaining notes are on the crystal's structure and ground state.", "In a wide-gap oxide of Ti, V, Nb, Ta, Mo or W, the gap in r²SCAN is typically 0 to 15% below the measured edge of absorption, by our tests."], "values": {"refractive_index_at_long_wavelengths": 2.05, "electronic_permittivity": 4.21, "refractive_index_at_589_nm": 2.1, "refractive_index_at_589_nm_by_polarisation": {"across c": 2.16, "along c": 1.98}, "birefringence_at_long_wavelengths": 0.167, "birefringence_at_589_nm": 0.185, "abbe_number": 30, "onset_of_direct_absorption_at_1_per_μm_eV": 5.36, "onset_above_band_gap_eV": 0.05, "onset_of_direct_absorption_at_10_per_μm_eV": 5.46, "direct_absorption_at_589_nm_per_μm": 0, "efficiency_of_an_ideal_solar_cell_0.5_μm_thick_by_direct_absorption_percent": 0.0}, "measured": ["The measured optical gap is about 4.4 eV, at an unstated temperature, by optical absorption, on a film, taken here to be of the form with space group R-3 (Negishi et al., AIP Advances, 2021).", "A measured optical gap includes the effect of vibrations, which usually narrow it, by as much as 1 eV in the widest gaps. The exciton's binding lowers it too, and only some calculations include that. It can lie above a calculated one where the gap is indirect or forbidden, or where it is read from a Tauc plot, which depends on the kind of transition that is assumed.", "Measured: refractive index 2.19 (geikielite (hexagonal), mean index).", "Measured: refractive index 2.31 (geikielite, single crystal, in the basal plane, natural mineral).", "Measured: refractive index 1.95 (geikielite, single crystal, along c, natural mineral).", "Measured: refractive index 2.31 (geikielite, at 589 nm, in the basal plane)."], "structure": {"cell": {"a": 5.054, "c": 13.879}, "sites": [["Mg", "6c", 0, 0, 0.1454], ["Ti", "6c", 0, 0, 0.356], ["O", "18f", 0.0177, 0.3717, 0.92]], "relaxed_in": "r²SCAN", "starting_structure": "a measured one from the Crystallography Open Database"}, "ground_state": {"method": "r²SCAN", "program": "dft", "energy_above_hull_meV_per_atom": 0, "magnetic_order": "none"}, "notes_on_the_results": {"notes": ["Every transition is moved up by 1.26 eV, which makes the least direct gap 5.33 eV, as in HSE06. That is also its band gap, to within 0.02 eV.", "The transition across r²SCAN's least direct gap, at a point near k = (0.02, 0.43, 0.33), is forbidden or nearly so: its Kane energy 2|p|²/m is under 0.01 eV. The first transition at that point whose mean Kane energy is 1 eV or more lies 2.71 eV higher.", "Up to 12 eV, the mean ε₂, smoothed, has peaks of 7.0 at 6.1 eV and 10 at 8.6 eV."]}, "run_times": {"this_property": ["HSE06 single point with band energies (10 atoms, 4×4×4 k-mesh, bands at 4 k-points): 13 s on 16 vCPUs (Intel Xeon).", "r²SCAN single point with independent-particle optics, 2 runs (10 atoms, 196 k-points): 8 s (1 k-point for the optics, 27 empty bands) and 99 s (36 empty bands) on 4 vCPUs (Intel Xeon).", "Together these used 11 vCPU-minutes."]}}